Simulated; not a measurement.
{"series": "The size of Hf on a site in metals", "what_changes": "the host", "about": "These values are gathered from the members' own records, and the series may have further members that aren't given here. A pair of members is compared in the methods that have both. The methods disagree on it if two put it in opposite orders, each by more than any stated margin, and it's otherwise too close to tell if one is within that margin. Signs are counted likewise. A percentage is null where the mean size is within the margin. Agreement between methods doesn't show that they're right.", "quantities": [{"quantity": "the relaxation volume, in Å³", "methods_and_checks": ["Plane-wave PAW DFT, from supercells' stresses, with each method on its own lattice. On about 4×4×4 k-points the main method (PBEsol, or RPBE in Fe, Co and Ni) missed 63 measured volumes of solutes and vacancies in elemental metals by just over 25% of their mean size on average, with every clear sign right, which narrowly fails a mark that was set beforehand. It was worst in iron and for both vacancies that were checked, whose contractions came out about twice the measured ones. No compound was checked. The series' departures from straight lines depend on the k-mesh, and are unsure."], "members": [{"member": "bcc Fe", "RPBE": 10.5, "PBEsol": 9.1}, {"member": "bcc Mo", "PBEsol": 3.9, "r²SCAN": 4.1, "RPBE": 4.5}, {"member": "bcc Nb", "PBEsol": 3.4, "r²SCAN": 3.7, "RPBE": 4.1}, {"member": "bcc Ta", "r²SCAN": 3.4, "RPBE": 3.7}, {"member": "bcc W", "PBEsol": 3.3, "r²SCAN": 3.5, "RPBE": 3.9}, {"member": "fcc Ag", "note": "In this host even 6×6×6 k-points leave a solute's relaxation volume somewhat uncertain.", "PBEsol": 4.0}, {"member": "fcc Al", "PBEsol": 5.7, "r²SCAN": 7.3, "RPBE": 6.7}, {"member": "fcc Au", "PBEsol": 2.9, "r²SCAN": 2.6, "RPBE": 2.4}, {"member": "fcc Co", "RPBE": 9.4, "PBEsol": 8.0}, {"member": "fcc Cu", "PBEsol": 10.4, "r²SCAN": 10.8, "RPBE": 11.1}, {"member": "fcc Ir", "PBEsol": 4.4, "r²SCAN": 4.7, "RPBE": 5.0}, {"member": "fcc Ni", "RPBE": 9.4, "PBEsol": 8.6}, {"member": "fcc Pt", "PBEsol": 3.5, "RPBE": 3.9}, {"member": "fcc Rh", "PBEsol": 5.5, "r²SCAN": 5.7, "RPBE": 6.0}, {"member": "hcp Co", "RPBE": 9.4, "PBEsol": 8.2}, {"member": "hcp Ru", "PBEsol": 6.0, "r²SCAN": 6.3, "RPBE": 6.7}, {"member": "hcp Ti", "PBEsol": 5.0, "r²SCAN": 5.2, "RPBE": 5.5}]}]}